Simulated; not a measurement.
{"formula": "Na2Ni2CoO6", "space_group": "C2/m", "property": "effective masses", "method": {"name": "r²SCAN+U without spin–orbit coupling or phonons, as the bare bands' conductivity masses, averaged over each edge's carriers at 300 K", "program": "The DFT code and BoltzTraP2 26.3.1"}, "notes": ["A carrier's mass is the harmonic mean over directions.", "The distance to the next band is the least at one k-point, among the states within 0.1 eV of the edge.", "The moments are held in their order, which a real crystal may have lost at 300 K. Another order, even of nearly the same energy, can halve or double a heavy mass.", "These masses can depend strongly on the U, and with the same U two codes differed by a quarter in one of our tests. Real carriers in such a crystal may hop as small polarons, which are left out.", "The remaining notes are on the crystal's structure and ground state.", "In our tests on oxides, the gap in r²SCAN with a U missed measured ones by 0.5 eV on average, and was about as often too wide as too narrow.", "r²SCAN+U can choose the wrong magnetic order, or give one to a crystal that really has none."], "caution": "Some of these results are doubtful; see the notes after them.", "structure": {"cell": {"a": 5.127, "b": 8.354, "c": 5.675, "beta": 109.23}, "sites": [["Na", "4g", 0, 0.1722, 0], ["Ni", "4h", 0, 0.3338, 0.5], ["Co", "2c", 0, 0, 0.5], ["O", "4i", 0.2612, 0, 0.3213], ["O", "8j", 0.212, 0.1652, 0.6894]], "relaxed_in": "r²SCAN+U (U = 2.4 eV on Ni and 2.3 eV on Co)", "starting_structure": "a calculated one from the Alexandria database"}, "values": {"electron_mass_mₑ": 4.8, "electron_masses_by_direction_mₑ": {"along b": 3.0, "at 9° from c": 4.5, "at 9° from the normal to the bc plane": 16}, "electron_density_of_states_mass_mₑ": 7.9, "effective_density_of_conduction_states_at_300_K_per_cm3": 5.6e+20, "distance_to_the_next_conduction_band_of_its_spin_eV": 0.22, "hole_mass_mₑ": 2.6, "hole_masses_by_direction_mₑ": {"along a": 1.7, "along b": 1.9, "normal to the ab plane": 25}, "hole_density_of_states_mass_mₑ": 5.9, "effective_density_of_valence_states_at_300_K_per_cm3": 3.6e+20, "distance_to_the_next_valence_band_of_its_spin_eV": 0.34}, "ground_state": {"method": "r²SCAN+U", "program": "dft", "energy_above_hull_meV_per_atom": 24, "magnetic_order": "antiferromagnetic", "kind_of_order_is_decided_in_this_method": false}, "notes_on_the_results": {"notes": ["The gap of these bands, 0.81 eV, is well under HSE06's, 2.30, but HSE06 can overstate the gaps of such compounds, so either may be the nearer.", "The magnetic cell is twice as large as the crystal's primitive cell. That folds the bands, so the next band can be the same one, brought from another wavevector.", "The remaining notes are on the crystal's structure and ground state.", "The crystal lies 24 meV per atom above another structure of this formula, one from Alexandria in space group C2, which starts out like this one and relaxes to a lower minimum that is 2% smaller in volume."], "on_the_method": {"known_error": "We have no test on magnets or on bands as narrow as its electrons', whose masses depend strongly on the functional and the U, and whose real carriers often hop as small polarons."}}, "run_times": {"this_property": ["r²SCAN+U single point with band energies, 6 runs (22 atoms, 192 k-points, spin-polarised): from 24 s (bands at 1 k-point) to 2.0 min (bands at 320 k-points) on 16 vCPUs (Intel Xeon), summing to 7.0 min.", "BoltzTraP2, band interpolation and Boltzmann transport (22 atoms, 10 bands, 591 irreducible k-points): 7 s on 4 vCPUs (AMD EPYC).", "Together these used 1.9 vCPU-hours."]}}